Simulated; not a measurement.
{"material": "amorphous B₅₁Al₂₉Si₂₀ oxide", "nominal_atomic_percent": {"Al": 11.15, "B": 19.62, "O": 61.54, "Si": 7.69}, "how_its_cells_were_made": "The learned potential PET-MAD-S 1.6 cooled 6 melts of about 99 atoms (starting temperature 3500 to 4300 K) at 95 to 120 K/ps, with its pressure corrected to DFT's, to 45% of their starting temperature, and then to 300 K in a few ps. VASP, in r²SCAN+rVV10 without spin, then relaxed each glass's atoms and volume at 0 K. Springs kept the hot anions from pairing. So fast a quench leaves more disorder than a real glass has, and the composition may really crystallise or unmix.", "cell": "Number 5 of 6. One cell's values scatter about the glass's.", "atoms_in_the_cell": {"Al": 11, "B": 21, "O": 64, "Si": 8}, "structure": {"method": "A learned potential's quench, last relaxed in r²SCAN+rVV10 by our DFT code.", "cubic_cell_side_angstrom": 10.934, "positions_angstrom": {"Al": [[4.58, 7.84, 5.57], [2.04, 9.09, 3.57], [7.02, 1.28, 0.76], [3.23, 8.54, 1.13], [5.39, 7.41, 8.48], [10.62, 4.97, 3.03], [5.63, 10.22, 10.33], [6.34, 2.9, 6.02], [0.54, 2.27, 4.74], [9.39, 3.8, 5.11], [3.08, 0.28, 1.06]], "B": [[3.51, 10.28, 5.27], [6.76, 5.73, 6.71], [8.47, 6.36, 4.79], [9.54, 5.42, 9.14], [4.54, 3.44, 4.02], [9.89, 2.0, 1.13], [7.05, 8.21, 3.96], [1.74, 4.33, 9.43], [4.54, 2.19, 2.0], [9.33, 7.71, 8.36], [5.98, 4.74, 10.56], [3.38, 2.77, 10.47], [10.0, 4.37, 0.57], [0.81, 8.55, 7.62], [10.24, 10.58, 1.13], [2.86, 1.23, 3.76], [0.76, 0.1, 10.23], [10.04, 0.98, 8.52], [2.28, 6.26, 2.53], [4.6, 5.21, 5.66], [4.21, 5.75, 1.03]], "O": [[3.33, 8.93, 4.98], [0.47, 9.19, 4.25], [0.3, 0.72, 9.09], [0.03, 0.73, 5.26], [6.76, 5.86, 10.64], [7.12, 9.37, 3.22], [8.58, 1.91, 0.81], [2.37, 3.68, 10.46], [8.2, 7.43, 4.01], [10.78, 10.19, 10.9], [7.84, 6.08, 5.96], [5.17, 8.54, 7.1], [1.59, 5.68, 9.4], [3.7, 2.03, 0.68], [4.42, 10.8, 6.11], [1.2, 5.76, 3.14], [2.14, 2.3, 4.08], [3.98, 6.71, 9.11], [9.74, 2.27, 8.19], [1.98, 0.36, 10.65], [4.08, 6.33, 6.17], [6.24, 1.13, 10.09], [6.02, 8.34, 9.95], [0.87, 9.62, 6.78], [2.34, 9.86, 2.03], [6.4, 3.69, 9.83], [7.46, 7.88, 1.19], [9.82, 4.9, 7.89], [7.97, 3.08, 5.57], [4.31, 3.38, 2.7], [9.12, 0.02, 8.25], [8.29, 8.54, 8.01], [4.03, 4.6, 4.62], [4.09, 2.57, 9.32], [10.57, 0.9, 1.64], [6.5, 6.24, 7.89], [2.31, 7.81, 10.82], [9.33, 9.77, 1.78], [4.98, 10.46, 8.72], [1.17, 3.57, 8.44], [4.83, 7.06, 1.04], [10.57, 7.88, 7.84], [3.05, 5.54, 1.65], [4.3, 9.93, 0.53], [10.58, 3.15, 0.91], [6.06, 2.23, 7.6], [10.43, 3.31, 3.73], [2.65, 0.05, 4.5], [9.31, 9.74, 5.86], [6.94, 10.43, 6.81], [5.87, 4.74, 6.14], [9.81, 5.28, 1.53], [9.47, 5.47, 4.43], [4.81, 4.72, 0.34], [9.74, 4.56, 10.17], [1.95, 8.1, 8.22], [9.1, 6.7, 9.25], [5.19, 2.53, 4.78], [5.91, 7.79, 4.51], [2.68, 7.59, 2.72], [7.01, 10.38, 0.72], [10.86, 3.37, 6.12], [5.85, 1.83, 1.83], [3.71, 1.05, 2.7]], "Si": [[10.66, 3.51, 7.75], [5.69, 2.36, 9.14], [6.31, 7.3, 0.26], [8.44, 9.95, 7.2], [7.79, 9.37, 1.75], [5.41, 10.17, 7.24], [10.87, 10.08, 5.48], [2.44, 7.08, 9.41]]}}, "density": {"method": "The volume that VASP's r²SCAN+rVV10 gave after the learned potential's quench.", "known_error": "It was 4% from the measured density (root mean square) in 45 oxide glasses and dense films.", "g_per_cm3": 2.25}, "thermal_conductivity": {"method": "Calculated by the harmonic theory of Allen and Feldman, in r²SCAN+rVV10 without spin, by our plane-wave PAW DFT code. That relaxed the cell's atoms again at its volume, to 0.003 eV/Å, and found its force constants by perturbation theory, at 500 eV and Γ. They were interpolated to 4×4×4 wavevectors, with the long-ranged forces of the Born charges. A mode's diffusivity sums its couplings to the others by the heat flux, and we gave that sum's delta function a Gaussian's standard deviation of 1.7 meV, which is four spacings of the lower half of the modes. The modes have Bose–Einstein statistics, and the structure is frozen at every temperature. Anharmonicity, the long free paths of sound waves, any electrons' heat and a film's interfaces are left out.", "known_error": "It usually reads low, and it failed its check on films. For about 55 bulk oxide glasses at room temperature, it gave a median 0.8 of the measured value, and 0.65 to 1.1 for eight in ten. About a quarter of those were measured as diffusivities, which we multiplied by our own heat capacities. For 19 oxide and nitride films the median was 0.8 too, but that range was 0.5 to 1.6, and it predicted the changes between one laboratory's films no better than assuming none. In–Zn and In–Ga–Zn oxides read 0.45 to 0.75, and no oxide of Hf or Zr could be checked. Other temperatures are nearly unchecked, and the cold values can be much lower still, as Si₃N₄'s was at 100 K.", "at_300_k_w_per_m_k": 0.764, "along_x_y_and_z_at_300_k_w_per_m_k": [0.675, 0.847, 0.77], "by_temperature_w_per_m_k": {"100 K": 0.375, "150 K": 0.516, "200 K": 0.621, "250 K": 0.701, "300 K": 0.764, "400 K": 0.854, "500 K": 0.914, "600 K": 0.956}}, "dielectric_response": {"method": "Perturbation theory in r²SCAN+rVV10 by our DFT code, on a shifted 2×2×2 mesh, with the ions' part from the harmonic modes at Γ. One soft mode can dominate that part in a cell.", "known_error": "These weren't themselves checked against measurements. In 356 oxide cells both constants were a median 2% above those of a method in VASP, whose static constant erred by about 25% against measured oxides. That one was 1.6 to 1.8 times too high for five of nine films with much La or Zr, and only 0.4 to 0.6 of the four highest measured constants, those of Nb₂O₅, SrTa₂O₆, LaLuO₃ and a bismuth borate.", "electronic_dielectric_constant": 2.3, "static_dielectric_constant": 4.44, "mean_born_charges_e": {"Al": 2.72, "B": 2.24, "O": -1.61, "Si": 3.24}}, "run_times": ["r²SCAN+rVV10 relaxation, perturbation theory with a field and Allen–Feldman sums in our DFT code (104 atoms): 410 s on 16 vCPUs (AMD EPYC)."]}